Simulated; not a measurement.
{"formula": "Sc6Ru7Ga16", "space_group": "Fm-3m", "property": "vacancy", "of": {"defect": "Ru vacancy", "site": ["Ru", "4a", 0, 0, 0], "charge": 0}, "method": {"name": "r²SCAN supercell, relaxed in a fixed cell", "program": "dft", "known_error": "In 25 pure metals the vacancy's energy was 0.3 eV from the measured one on average and up to 1.1 eV off; no alloy or metallic compound was checked, and of magnetic compounds only two oxides, whose O vacancies were 0.3 and 0.9 eV too high."}, "notes": ["It is in a supercell of 58 atoms that repeats every 8.7 Å.", "In the compound the chemical potential of Ru is at most its element's, and wherever it is lower, the vacancy costs less by as much.", "An element's sites are numbered in the order in which the structure lists them."], "values": {"formation_energy_with_its_atom_put_in_its_element_eV": 0.57, "the_same_with_no_atom_moved_eV": 0.86, "element_as": "hcp Ru (space group P6_3/mmc)", "change_of_net_moment_muB": 0.0}, "structure": {"cell": {"a": 12.328}, "sites": [["Sc", "24e", 0.2741, 0, 0], ["Ru", "4a", 0, 0, 0], ["Ru", "24d", 0, 0.25, 0.25], ["Ga", "32f", 0.125, 0.125, 0.125], ["Ga", "32f", 0.3455, 0.3455, 0.3455]], "relaxed_in": "r²SCAN", "starting_structure": "a calculated one from the Materials Project"}, "ground_state": {"method": "r²SCAN", "program": "dft", "energy_above_hull_meV_per_atom": 46, "magnetic_order": "none"}, "notes_on_the_results": {"notes": ["Of the sites that DFT relaxed, the cheapest is Ru1.", "Relaxing moves the nearest atoms: 8 Ga by 0.02 Å inwards.", "A learned potential (PET-OMat) gave DFT its first guesses, and found no other low minimum by pushing the atoms around this vacancy. Also relaxed: Ru2, 0.94 eV higher (its largest move is Ga's 0.23 Å). That comparison is only on the relaxation's coarser k-points."]}, "run_times": {"this_property": ["The learned potential PET-OMat, relaxations of a supercell with a vacancy (57 atoms, 2 defect positions): 63 s on 16 vCPUs (AMD EPYC).", "r²SCAN relaxation in a fixed cell, 3 runs (25 k-points, 4 steps): from 21 s to 31 s (both of those: 57 atoms) on 16 vCPUs (AMD EPYC), summing to 74 s.", "r²SCAN single point, 9 runs: from 17 s (57 atoms, 25 k-points) to 57 s (57 atoms, 25 k-points, spin-polarised) on 16 vCPUs (AMD EPYC), summing to 5.6 min.", "r²SCAN single point (29 atoms, 50 k-points): 23 s on 4 vCPUs (AMD EPYC).", "Together these used 2.1 vCPU-hours.", "Its runs, timed or not, include those on the perfect crystal, but not any shared ones behind its element's energy."]}}